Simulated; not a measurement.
{"formula": "Er2Ni21B6", "space_group": "Fm-3m", "property": "electric field gradients and quadrupole couplings", "method": {"name": "r²SCAN", "program": "our DFT code", "known_error": "In our tests on 74 crystals, none a known magnet or with a U, 83 quadrupole couplings lay typically 10% from the measured ones, but small ones can be far off, and in four salts with nearly degenerate d orbitals Fe's Mössbauer splittings were mostly 1.6 to 3 times too large."}, "notes": ["The gradients are for atoms at rest. Vzz is the tensor's principal value of largest size. A coupling is the size of eQVzz/h, for the isotope's tabulated quadrupole moment Q (Stone, IAEA, INDC(NDS)-0833, 2021). A site's number counts its element's sites in the structure's order.", "The gradients are those of the magnetic state, whose order, uneven filling of the orbitals or slight distortion can give a site a gradient or an asymmetry that the structure's symmetry forbids. Where it makes a site's atoms differ, the largest is given. An NQR line leaves out the hyperfine field of that order, which would split it.", "In our tests on five metals of lanthanides with 4f in the core, each relaxed in both codes, our DFT code's and VASP's gradients at atoms other than the lanthanide and Pt differed by up to a quarter, and small ones and their asymmetries by more.", "Any hyperfine field from the 4f moments of Er is left out.", "The remaining notes are on the crystal's structure and ground state.", "Er is calculated as trivalent, with its 4f electrons held in the core, so their moment and levels are left out. Its PAW file is pslibrary's, regenerated with an added f projector that was set by agreement with VASP."], "caution": "Some of these results are doubtful; see the notes after them.", "structure": {"cell": {"a": 10.551}, "sites": [["Er", "8c", 0.25, 0.25, 0.25], ["Ni", "4a", 0, 0, 0], ["Ni", "32f", 0.3874, 0.3874, 0.3874], ["Ni", "48h", 0, 0.1684, 0.1684], ["B", "24e", 0.2704, 0, 0]], "relaxed_in": "r²SCAN", "starting_structure": "a calculated one from the Materials Project"}, "values": {"sites": {"Er": {"Vzz_1e21_V_per_m2": 0.0}, "Ni1": {"Vzz_1e21_V_per_m2": 0.0}, "Ni2": {"Vzz_1e21_V_per_m2": 2.39, "asymmetry": 0.0, "isotope": "61Ni", "quadrupole_coupling_size_MHz": 9.38, "highest_NQR_line_MHz": 4.69}, "Ni3": {"Vzz_1e21_V_per_m2": 1.44, "asymmetry": 0.72, "isotope": "61Ni", "quadrupole_coupling_size_MHz": 5.64, "highest_NQR_line_MHz": 3.05}, "B": {"Vzz_1e21_V_per_m2": 0.21, "asymmetry": 0.0, "Vzz_axis": "along ⟨100⟩", "isotope": "11B", "quadrupole_coupling_size_MHz": 0.207, "highest_NQR_line_MHz": 0.104}}}, "ground_state": {"method": "r²SCAN", "program": "our DFT code", "energy_above_hull_meV_per_atom": 0, "magnetic_order_without_4f_moments": "ferromagnetic"}, "notes_on_the_results": {"notes": ["Among the atoms of B, Vzz lies along 3 different directions.", "By Löwdin's projections, B's p orbital along the axis of Vzz holds 0.96 electrons, and the two across it 0.99 each on average. These counts move charge from anions to cations, so they compare only between sites with like neighbours, and to about 0.03 electron. In our tests an imbalance of under 0.2 electron followed the gradient poorly.", "The gradient at Ni2 and Ni3 is less sure than the known error says. In our repeats of gradients over 0.3 × 10²¹ V/m² that passed our other checks, our DFT code's and VASP's sizes differed by over a quarter at 17 of 48 sites of Ni and 12 of 44 of Ir, against 4% of all others.", "At Ni2 and Ni3, a coarser mesh of k-points may change the gradient by up to a quarter, or by 0.04 × 10²¹ V/m² where it is small.", "The remaining notes are on the crystal's structure and ground state.", "DFT often gives a metal weak moments, outside its 4f shells, that the real one lacks, so this one's may not be real. In the real crystal, ordered 4f spins can induce such weak moments, and set their order."]}, "run_times": {"this_property": ["Our DFT code, r²SCAN single point with electric field gradients, 2 runs (29 atoms, spin-polarised): 30 s (7×7×7 k-mesh) and 55 s (6×6×6 k-mesh) on 16 vCPUs.", "Our DFT code, r²SCAN single point (29 atoms, 8×8×8 k-mesh, spin-polarised): 55 s on 16 vCPUs (AMD EPYC).", "Together these used 37 vCPU-minutes."]}}